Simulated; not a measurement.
{"formula": "Ca2AgCoF8", "space_group": "Cmmm", "property": "magnetic moments under pressure", "method": {"name": "r²SCAN+U (U = 2.3 eV on Co), from cells of slightly less and more volume with the shape and atoms relaxed, at 0 K", "program": "dft", "known_error": "In our tests of r²SCAN on three strongly magnetic metals, the net moment's fall with pressure was within 12% of the measured one in two of them, but three times too small in YFe₂, and in 29 crystals whose d ln m/d ln V was 1 or more, another meta-GGA found no magnetic order in half, and typically differed by a factor of two in the rest."}, "notes": ["The remaining notes are on the crystal's structure and ground state.", "r²SCAN+U can choose the wrong magnetic order, or give one to a crystal that really has none."], "caution": "The crystal's structure or ground state is in some doubt; see the notes after the results.", "structure": {"cell": {"a": 6.942, "b": 7.083, "c": 7.07}, "sites": [["Ag", "2a", 0, 0, 0], ["Ca", "4l", 0, 0.5, 0.2572], ["Co", "2d", 0, 0, 0.5], ["F", "4g", 0.3076, 0, 0], ["F", "4h", 0.2882, 0, 0.5], ["F", "8n", 0, 0.1851, 0.2925]], "relaxed_in": "r²SCAN+U (U = 2.3 eV on Co)", "starting_structure": "a calculated one from the Alexandria database"}, "values": {"log_moment_slope_with_log_volume": -0.03, "hydrostatic_bulk_modulus_GPa": 72.6}, "ground_state": {"method": "r²SCAN+U", "program": "dft", "energy_above_hull_meV_per_atom": 58, "magnetic_order": "ferromagnetic", "kind_of_order_is_decided_in_this_method": false}, "notes_on_the_results": {"notes": ["With 2% less and more volume (steps of 0.02 in ln V), and the shape and atoms relaxed, in the same magnetic order, the pressure changes by +1.55 and −1.35 GPa, which is a bulk modulus of 72.6 GPa. Each 1% of volume changes a by 0.37%, b by 0.39% and c by 0.24%.", "The integral of the spin density's size, which is 0.34 μB per atom, changes by +0.05% when squeezed and by −0.07% when stretched, so d ln m/d ln V is −0.03. The net moment doesn't change.", "The remaining notes are on the crystal's structure and ground state.", "The magnetic order is undecided, since the lowest states are too close to rank with confidence.", "The crystal comes out as a metal with its U, which suits insulators: a U favours moments, and an order of charges or orbitals that would open a gap can be missed."]}, "run_times": {"this_property": ["r²SCAN+U relaxation in a fixed cell, 6 runs (12 atoms, 500 k-points, spin-polarised): from 31 s (4 steps) to 56 s (6 steps) on 16 vCPUs (AMD EPYC), summing to 4.3 min."]}}